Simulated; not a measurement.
{"title": "First ligand exchange, on α-cristobalite SiO₂(101) with 4.9 single silanols per nm²: CrCp₂ binds at O–H and loses Cp as CpH", "sort": "first ligand exchange", "process": "Steps of this sort occur in a precursor's half-cycle of atomic layer deposition. These molecules and this surface are one of many combinations that were calculated for comparison, and need not be a working process.", "equation": "O–H* + CrCp₂ → O–Cr(C₅H₅)* + CpH", "notation": "A star marks what is bound to the surface. Cp is cyclopentadienyl.", "surface": "α-cristobalite SiO₂(101) with 4.9 single silanols per nm²", "molecules": ["CrCp₂, bis(cyclopentadienyl)chromium", "CpH, cyclopentadiene"], "series": [{"series": "on α-cristobalite SiO₂(101) with 4.9 single silanols per nm²: M(C₅H₅)₂ binds at O–H and loses Cp as CpH", "what_changes": "the central atom M", "here": "Cr"}], "method": {"slab": "The slab was cut from the bulk crystal, with two sheets of tetrahedra. Its lowest layers are held at the bulk's places, and their cut bonds are capped with H. Its top was annealed with the learned potential PET-MAD-S 1.6, and r²SCAN+rVV10 then chose among several forms. The cell has r²SCAN+rVV10's own lattice constants. For this record DFT relaxed all but the 40 held atoms of the slab's 112 (Si₃₂H₁₆O₆₄), in a periodic cell of 12.86 by 12.86 Å at 99° (1.63 nm²) that is 25 Å high.", "dft": "Plane-wave PAW DFT in our DFT code, with a cutoff of 540 eV (around which the plane waves fade out), the Γ point alone, Gaussian smearing of 0.01 eV and a dipole correction. Each gas is one molecule in a box, at the same cutoff. Structures were converged on r²SCAN+rVV10's own forces, to 0.03 eV/Å unless a doubt says otherwise, by our optimiser, in which a learned potential only chooses the next point. Each energy is then a single point with a search for lower electronic states, magnetic ones included. The values in HSE06-D3(BJ), rev-vdW-DF2 and RPBE are such single points on r²SCAN+rVV10's structures, and not those methods' own minima or saddles. RPBE has no dispersion term, so can put a state that dispersion binds, as it does a large adsorbed molecule, far too high.", "search": "Paths were searched with the potential PET-MAD (PET-MAD-S 1.6, learned from r²SCAN without spin), with D3(BJ) added. From 16 choices of reacting atoms it relaxed 219 poses with the bonds half made, tried to climb from 32 of them to saddles, and drove the bonds from 20 other starts, and found 44 paths, repeats included. The choices were of these sorts: at an OH bonded to one Si, with that group's own hydrogen; at an OH bonded to one Si, with the proton of a neighbour, an OH bonded to one Si; at an OH bonded to one Si, with that group's own hydrogen, from a start that also touches an OH bonded to one Si. A second learned potential made 169 further searches for saddles and relaxed 200 poses of the adsorbed gas. The path that is given began as the second potential's proposal. 5 of the lowest paths were then tried in DFT. The record gives one that runs downhill from the gas if there is one, and otherwise the lowest, preferring those without side reactions. Each saddle has a negative curvature in DFT, and was followed down on both sides. A lower path, or another reaction altogether, may exist. Any barrier between the gas and the path's start wasn't searched for in DFT.", "zero_point_terms": "They are harmonic, from the vibrations of 14 atoms at and around the reacting bonds, with all the others held. Each is for r²SCAN+rVV10's own states, and needn't suit a method whose value is between others. None is given for a value whose free molecule isn't wholly among those atoms.", "warnings": "The optimiser's points go through the program's interface for dynamics, which can warn of a trajectory's energy whenever the search jumps to an unrelated structure. A real change of electronic state at a given structure shows against its single point, and is then listed as a doubt."}, "known_errors": ["This sort of step missed our check against measurements. Against 4 measured apparent activation energies, of silanes with silica's OH and of water with Al–CH₃, with zero-point terms added, r²SCAN+rVV10 was off by 0.27 eV on average (31% of their mean size), and too low in 2. On the same structures the error was 0.26 eV (30%) in HSE06-D3(BJ), 0.28 eV (33%) in rev-vdW-DF2, 0.48 eV (56%) in RPBE. Of 5 differences over 0.3 eV between those cases, r²SCAN+rVV10 had the right sign in 3, and was off by 0.45 eV (55%) on average. One reference was measured in supercritical CO₂, and one is our slope through two measured rates. No barrier of a metal precursor, or on a nitride, was checked. As a rough test of energies, one molecule's ligand exchanges in r²SCAN+rVV10 released this share of a whole cycle's measured heat, which includes the film's condensation: 72% for Al₂O₃.", "In 97 random steps of this kind, searched with one potential, a second search with twice the tries found a path more than 0.1 eV lower, or one with no barrier, in 16, where barriers averaged 0.9 eV. Three slower ones hadn't ended, and neither search can find a mechanism that wasn't among its routes.", "On our structures, mostly of non-metals, VASP's single points repeated 133 of r²SCAN+rVV10's barriers to 0.008 eV on average (1% of their mean size), and 159 reaction energies to 0.012 eV (1%). A finer k-mesh moved such values by under 0.01 eV on average (under 1%), and by 0.17 eV at most.", "Energies are electronic ones, extrapolated to no smearing, with no zero-point, thermal or entropy terms and no spin–orbit coupling. They hold for this slab and coverage, and the slab's size wasn't varied for this case."], "doubts": ["Some of these results are doubtful; see the notes after them."], "reacting_bonds": {"site_and_mechanism": "at an OH bonded to one Si, with that group's own hydrogen", "bonds_to_form": ["H109–C124", "Cr113–O105"], "bonds_to_break": ["O105–H109"], "bonds_free_to_break_or_stay": ["Cr113–C124", "Cr113–C125", "Cr113–C126", "Cr113–C127", "Cr113–C128"]}, "outcome": "Two saddles were found on the path. The path's largest rise is from the adsorbed complex to the products apart.", "values": [{"quantity": "barrier", "definition": "The energy of saddle 2 less that of the adsorbed complex. It's the path's largest rise from a minimum to a later saddle. The path itself starts 0.03 eV above the latter, and no barrier between those two was calculated.", "eV": {"r²SCAN+rVV10": 1.06, "HSE06-D3(BJ)": 1.23, "rev-vdW-DF2": 0.93, "RPBE": 1.19}, "agreement": "The slab's 3 methods with dispersion span 0.30 eV, or 28% of r²SCAN+rVV10's value.", "zero_point_term_to_add_eV": {"r²SCAN+rVV10": -0.04}}, {"quantity": "saddle's energy from the gas", "definition": "The energy of saddle 2 less that of the reactants apart. It's negative where the saddle lies below the gas's level.", "eV": {"r²SCAN+rVV10": 0.31, "HSE06-D3(BJ)": 0.45, "rev-vdW-DF2": 0.31, "RPBE": 1.41}, "agreement": "The slab's 3 methods with dispersion agree on the sign, and span 0.14 eV, or 45% of r²SCAN+rVV10's value. RPBE, without dispersion, has the same sign as r²SCAN+rVV10."}, {"quantity": "reverse barrier", "definition": "The energy of saddle 2 less that of the path's end. It's the largest such rise on the way back from the path's end.", "eV": {"r²SCAN+rVV10": 0.85, "HSE06-D3(BJ)": 0.81, "rev-vdW-DF2": 0.76, "RPBE": 0.7}, "agreement": "The slab's 3 methods with dispersion span 0.09 eV, or 11% of r²SCAN+rVV10's value.", "zero_point_term_to_add_eV": {"r²SCAN+rVV10": -0.06}}, {"quantity": "largest rise", "definition": "Each method's own largest rise from one state to a later one, between the reactants and the products, among the states that it calculated. In r²SCAN+rVV10 it's from the adsorbed complex to the products apart.", "eV": {"r²SCAN+rVV10": 1.51, "HSE06-D3(BJ)": 1.23, "rev-vdW-DF2": 1.62, "RPBE": 1.41}, "agreement": "The slab's 3 methods with dispersion span 0.39 eV, or 26% of r²SCAN+rVV10's value.", "zero_point_term_to_add_eV": {"r²SCAN+rVV10": -0.07}}, {"quantity": "adsorption energy", "definition": "The energy of the adsorbed complex less that of the reactants apart. It's negative where the gas binds, before it reacts. Only places near the reacting sites were searched.", "eV": {"r²SCAN+rVV10": -0.75, "HSE06-D3(BJ)": -0.79, "rev-vdW-DF2": -0.61, "RPBE": 0.22}, "agreement": "The slab's 3 methods with dispersion agree on the sign, and span 0.18 eV, or 24% of r²SCAN+rVV10's value. RPBE, without dispersion, has the opposite sign to r²SCAN+rVV10."}, {"quantity": "reaction energy", "definition": "The energy of the products apart less that of the reactants apart. It's negative where the step releases energy. The surface after was relaxed from this path's end, and may not be in its lowest form.", "eV": {"r²SCAN+rVV10": 0.76, "HSE06-D3(BJ)": 0.27, "rev-vdW-DF2": 1.01, "RPBE": 0.92}, "agreement": "The slab's 3 methods with dispersion agree on the sign, and span 0.74 eV, or 97% of r²SCAN+rVV10's value. RPBE, without dispersion, has the same sign as r²SCAN+rVV10."}, {"quantity": "reaction energy to the lowest product found", "definition": "The same equation's energy, to the lowest product of a separate search over sites and conformers, which a learned potential proposed and DFT relaxed. No path to that product was calculated. This case's series take this value. Its route or site, before it relaxed: at an OH bonded to one Si, with that group's own hydrogen. In it O98 is bonded to Si74 and Cr113; Cr113 is bonded to O98, O105, C125, C126, C128, C127 and C124.", "eV": {"r²SCAN+rVV10": 0.05, "HSE06-D3(BJ)": -0.42, "rev-vdW-DF2": 0.44, "RPBE": 0.57}, "agreement": "The slab's 3 methods with dispersion disagree on the sign, and span 0.86 eV. RPBE, without dispersion, has the same sign as r²SCAN+rVV10."}, {"quantity": "reaction energy before anything leaves", "definition": "The energy of the path's end less that of the reactants apart.", "eV": {"r²SCAN+rVV10": -0.54, "HSE06-D3(BJ)": -0.36, "rev-vdW-DF2": -0.44, "RPBE": 0.71}, "agreement": "The slab's 3 methods with dispersion agree on the sign, and span 0.18 eV, or 33% of r²SCAN+rVV10's value. RPBE, without dispersion, has the opposite sign to r²SCAN+rVV10."}, {"quantity": "desorption energy of what leaves", "definition": "The energy of the products apart less that of the path's end. It includes the surface's relaxation afterwards, and no barrier to it was searched for.", "eV": {"r²SCAN+rVV10": 1.3, "HSE06-D3(BJ)": 0.63, "rev-vdW-DF2": 1.45, "RPBE": 0.21}, "agreement": "The slab's 3 methods with dispersion agree on the sign, and span 0.82 eV, or 63% of r²SCAN+rVV10's value. RPBE, without dispersion, has the same sign as r²SCAN+rVV10.", "zero_point_term_to_add_eV": {"r²SCAN+rVV10": -0.08}}], "rate_constants": {"about": "log₁₀ of rates in s⁻¹ over one saddle at one site, by harmonic transition-state theory. Each takes its method's energies, and r²SCAN+rVV10's quantum vibrations of the atoms that the zero-point terms cover, with those under 50 cm⁻¹ raised to that. The spread is that of the methods with dispersion. It isn't the whole error, since tunnelling, other paths, anharmonic motion and the other atoms' entropy are left out. None is given where a barrier is too low for the theory, or from a molecule that the method binds by under 3kT. They haven't been checked against measurements, and aren't rates of growth or etching.", "tables": [{"of": "From the adsorbed complex over saddle 2. The molecule can desorb instead, so this doesn't rank gases by how readily they react. The products lie above this saddle, so the whole step can be far slower.", "rates": [{"celsius": 100, "log10_per_second": {"r²SCAN+rVV10": -1.2, "HSE06-D3(BJ)": -3.6, "rev-vdW-DF2": 0.6, "RPBE": null}, "spread_in_decades": 4.2}, {"celsius": 200, "log10_per_second": {"r²SCAN+rVV10": 1.7, "HSE06-D3(BJ)": -0.2, "rev-vdW-DF2": 3.1, "RPBE": null}, "spread_in_decades": 3.3}, {"celsius": 300, "log10_per_second": {"r²SCAN+rVV10": 3.5, "HSE06-D3(BJ)": 2.0, "rev-vdW-DF2": 4.7, "RPBE": null}, "spread_in_decades": 2.7}, {"celsius": 400, "log10_per_second": {"r²SCAN+rVV10": 4.9, "HSE06-D3(BJ)": 3.5, "rev-vdW-DF2": 5.9, "RPBE": null}, "spread_in_decades": 2.4}]}, {"of": "Backwards from the path's end over saddle 2. The molecule can desorb instead, so this doesn't rank gases by how readily they react.", "rates": [{"celsius": 100, "log10_per_second": {"r²SCAN+rVV10": 2.1, "HSE06-D3(BJ)": 2.7, "rev-vdW-DF2": 3.3, "RPBE": 4.1}, "spread_in_decades": 1.2}, {"celsius": 200, "log10_per_second": {"r²SCAN+rVV10": 4.4, "HSE06-D3(BJ)": 4.8, "rev-vdW-DF2": 5.4, "RPBE": 6.0}, "spread_in_decades": 1.0}, {"celsius": 300, "log10_per_second": {"r²SCAN+rVV10": 5.9, "HSE06-D3(BJ)": 6.3, "rev-vdW-DF2": 6.7, "RPBE": null}, "spread_in_decades": 0.8}, {"celsius": 400, "log10_per_second": {"r²SCAN+rVV10": 7.0, "HSE06-D3(BJ)": 7.3, "rev-vdW-DF2": 7.7, "RPBE": null}, "spread_in_decades": 0.7}]}]}, "states": {"about": "All of these are r²SCAN+rVV10's, unless a key names another method. An atom's number is its place in the cell, and a bonded neighbour is any atom within about 1.3 times the sum of the covalent radii, which at a saddle can be a mere contact. Energies count from the surface before the step, with any arriving gas far away. An imaginary wavenumber is from DFT's curvature along a direction that the optimiser's model gave, so its size is a lower limit. Stiff vibrations are the harmonic ones above 1300 cm⁻¹, of the atoms around the reacting bonds alone. Atoms' moments are Hirshfeld's. A slab's gap and edges are those of the whole thin slab at its k-points, surface states and underside included, so they aren't the material's own. Where a molecule has no bound empty level, its LUMO is a state of its box. The dipole is the whole cell's, and is positive where its positive end is on top.", "in_order": [{"state": "the surface before the step", "is": "a minimum", "lengths_Å": {"O105–H109": 0.96}, "stiff_vibrations_per_cm": [3805], "bonded_neighbours_Å": {"O105": "H109 0.96, Si81 1.63", "H109": "O105 0.96"}, "bader_charges_e": {"O105": -1.45, "H109": 0.62}, "gap_eV": {"r²SCAN+rVV10": 6.72, "HSE06-D3(BJ)": 7.77}, "band_edges_from_the_vacuum_eV": {"r²SCAN+rVV10": {"highest_filled": -8.31, "lowest_empty": -1.59}, "HSE06-D3(BJ)": {"highest_filled": -9.17, "lowest_empty": -1.4}}, "dipole_e_Å": -0.08}, {"state": "the arriving gas", "is": "a molecule of CrC₁₀H₁₀", "lengths_Å": {"Cr113–C124": 2.18, "Cr113–C125": 2.21, "Cr113–C126": 2.16, "Cr113–C127": 2.11, "Cr113–C128": 2.12}, "bonded_neighbours_Å": {"Cr113": "10 C at 2.11 to 2.21", "C124": "H129 1.08, C125 1.41, C128 1.43, Cr113 2.18", "C125": "H130 1.08, C124 1.41, C126 1.42, Cr113 2.21", "C126": "H131 1.08, C125 1.42, C127 1.43, Cr113 2.16", "C127": "H132 1.08, C126 1.43, C128 1.44, Cr113 2.11", "C128": "H133 1.08, C124 1.43, C127 1.44, Cr113 2.12"}, "bader_charges_e": {"Cr113": 1.19, "C124": -0.15, "C125": -0.13, "C126": -0.15, "C127": -0.18, "C128": -0.17}, "moments_muB": {"molecule": 2.0, "Cr113": 1.87}, "homo_lumo_gap_eV": {"r²SCAN+rVV10": 1.52, "HSE06-D3(BJ)": 2.81}}, {"state": "the adsorbed complex", "is": "a minimum off the path, the lowest that was found with the gas whole, which may lie at another site", "energy_eV": -0.75, "lengths_Å": {"Cr113–C124": 2.1, "Cr113–C125": 2.09, "Cr113–C126": 2.16, "Cr113–C127": 2.22, "Cr113–C128": 2.18, "C124–H104": 2.46, "C114–H109": 2.52}, "bonded_neighbours_Å": {"H104": "O100 0.97", "H109": "O105 0.97", "Cr113": "10 C at 2.09 to 2.22", "C114": "H119 1.08, C115 1.43, C118 1.44, Cr113 2.12", "C124": "H129 1.08, C128 1.43, C125 1.44, Cr113 2.10", "C125": "H130 1.08, C126 1.43, C124 1.44, Cr113 2.09", "C126": "H131 1.08, C127 1.42, C125 1.43, Cr113 2.16", "C127": "H132 1.08, C128 1.42, C126 1.42, Cr113 2.22", "C128": "H133 1.08, C127 1.42, C124 1.43, Cr113 2.18"}, "bader_charges_e": {"H104": 0.62, "H109": 0.61, "Cr113": 1.19, "C114": -0.2, "C124": -0.21, "C125": -0.19, "C126": -0.17, "C127": -0.15, "C128": -0.18, "sum over the atoms from the gas": 0.04}, "moments_muB": {"cell": 2.0, "Cr113": 1.87}, "gap_eV": {"r²SCAN+rVV10": 1.54, "HSE06-D3(BJ)": 2.82}, "dipole_e_Å": 0.36}, {"state": "the path's start", "is": "a minimum", "energy_eV": -0.72, "lengths_Å": {"H109–C124": 2.48, "Cr113–O105": 3.59, "O105–H109": 0.98, "Cr113–C124": 2.17, "Cr113–C125": 2.1, "Cr113–C126": 2.11, "Cr113–C127": 2.2, "Cr113–C128": 2.23}}, {"state": "saddle 1", "is": "a saddle", "energy_eV": 0.21, "lengths_Å": {"H109–C124": 1.33, "Cr113–O105": 3.24, "O105–H109": 1.62, "Cr113–C124": 2.09, "Cr113–C125": 2.08, "Cr113–C126": 2.17, "Cr113–C127": 2.24, "Cr113–C128": 2.18}, "angles_deg": {"O105–H109–C124": 143, "Cr113–C124–H109": 62, "H109–O105–Cr113": 24, "C124–Cr113–O105": 59, "C125–Cr113–O105": 91, "C126–Cr113–O105": 126, "C127–Cr113–O105": 115, "C128–Cr113–O105": 78}, "imaginary_wavenumber_per_cm": 147, "bonded_neighbours_Å": {"O105": "Si81 1.58", "H109": "C124 1.33, Cr113 1.88", "Cr113": "H109 1.88, 10 C at 2.08 to 2.24", "C124": "H129 1.09, H109 1.33, C128 1.48, C125 1.48, Cr113 2.09", "C125": "H130 1.08, C126 1.42, C124 1.48, Cr113 2.08", "C126": "H131 1.08, C125 1.42, C127 1.42, Cr113 2.17", "C127": "H132 1.08, C128 1.40, C126 1.42, Cr113 2.24", "C128": "H133 1.08, C127 1.40, C124 1.48, Cr113 2.18"}, "bader_charges_e": {"O105": -1.55, "H109": 0.18, "Cr113": 1.27, "C124": -0.18, "C125": -0.18, "C126": -0.12, "C127": -0.1, "C128": -0.15}, "moments_muB": {"cell": 2.0, "Cr113": 1.99}, "gap_eV": {"r²SCAN+rVV10": 1.92, "HSE06-D3(BJ)": 3.16}, "dipole_e_Å": 0.87}, {"state": "intermediate 1", "is": "a minimum", "energy_eV": 0.21, "lengths_Å": {"H109–C124": 1.27, "Cr113–O105": 3.31, "O105–H109": 1.8, "Cr113–C124": 2.09, "Cr113–C125": 2.08, "Cr113–C126": 2.18, "Cr113–C127": 2.24, "Cr113–C128": 2.18}, "other_bonds_since_the_reactants": "H109–Cr113 formed"}, {"state": "saddle 2", "is": "a saddle", "energy_eV": 0.31, "lengths_Å": {"H109–C124": 1.14, "Cr113–O105": 2.81, "O105–H109": 2.02, "Cr113–C124": 2.2, "Cr113–C125": 2.08, "Cr113–C126": 2.18, "Cr113–C127": 2.25, "Cr113–C128": 2.2}, "angles_deg": {"O105–H109–C124": 139, "Cr113–C124–H109": 68, "H109–O105–Cr113": 47, "C124–Cr113–O105": 72, "C125–Cr113–O105": 110, "C126–Cr113–O105": 136, "C127–Cr113–O105": 111, "C128–Cr113–O105": 76}, "imaginary_wavenumber_per_cm": 52, "bonded_neighbours_Å": {"O105": "Si81 1.57", "H109": "C124 1.14", "Cr113": "10 C at 2.08 to 2.26", "C124": "H129 1.10, H109 1.14, C128 1.50, C125 1.51, Cr113 2.20", "C125": "H130 1.08, C126 1.41, C124 1.51, Cr113 2.08", "C126": "H131 1.08, C125 1.41, C127 1.42, Cr113 2.18", "C127": "H132 1.08, C128 1.39, C126 1.42, Cr113 2.25", "C128": "H133 1.08, C127 1.39, C124 1.50, Cr113 2.20"}, "bader_charges_e": {"O105": -1.59, "H109": 0.08, "Cr113": 1.32, "C124": -0.09, "C125": -0.19, "C126": -0.11, "C127": -0.1, "C128": -0.15}, "moments_muB": {"cell": 2.0, "Cr113": 2.07}, "gap_eV": {"r²SCAN+rVV10": 1.84, "HSE06-D3(BJ)": 2.95}, "dipole_e_Å": 0.94}, {"state": "the path's end", "is": "a minimum", "energy_eV": -0.54, "lengths_Å": {"H109–C124": 1.08, "Cr113–O105": 2.0, "O105–H109": 2.33, "Cr113–C124": 2.66, "Cr113–C125": 2.16, "Cr113–C126": 2.15, "Cr113–C127": 2.2, "Cr113–C128": 2.27}, "bonded_neighbours_Å": {"O105": "Si81 1.59, Cr113 2.00", "H109": "C124 1.08", "Cr113": "O105 2.00, 9 C at 2.15 to 2.27", "C124": "H109 1.08, H129 1.10, C128 1.52, C125 1.52", "C125": "H130 1.08, C126 1.42, C124 1.52, Cr113 2.16", "C126": "H131 1.08, C125 1.42, C127 1.42, Cr113 2.15", "C127": "H132 1.08, C128 1.40, C126 1.42, Cr113 2.20", "C128": "H133 1.08, C127 1.40, C124 1.52, Cr113 2.27"}, "bader_charges_e": {"O105": -1.54, "H109": 0.03, "Cr113": 1.42, "C124": 0.08, "C125": -0.19, "C126": -0.14, "C127": -0.13, "C128": -0.16}, "moments_muB": {"cell": 2.0, "Cr113": 2.15}, "gap_eV": {"r²SCAN+rVV10": 1.82, "HSE06-D3(BJ)": 2.91}, "dipole_e_Å": 0.56}, {"state": "the surface after the step", "is": "a minimum", "lengths_Å": {"Cr113–O105": 1.89}, "bonded_neighbours_Å": {"O105": "Si81 1.61, Cr113 1.89", "Cr113": "O105 1.89, C114 2.21, C118 2.25, C117 2.28, C115 2.29, C116 2.36"}, "bader_charges_e": {"O105": -1.54, "Cr113": 1.22}, "moments_muB": {"cell": 4.0, "Cr113": 3.76}, "gap_eV": {"r²SCAN+rVV10": 0.89, "HSE06-D3(BJ)": 2.5}, "band_edges_from_the_vacuum_eV": {"r²SCAN+rVV10": {"highest_filled": -4.3, "lowest_empty": -3.41}, "HSE06-D3(BJ)": {"highest_filled": -5.13, "lowest_empty": -2.63}}, "dipole_e_Å": 0.32}, {"state": "the leaving gas", "is": "a molecule of C₅H₆", "lengths_Å": {"H109–C124": 1.1}, "bonded_neighbours_Å": {"H109": "C124 1.10", "C124": "H109 1.10, H129 1.10, C125 1.50, C128 1.50", "C125": "H130 1.08, C126 1.35, C124 1.50", "C126": "H131 1.08, C125 1.35, C127 1.46", "C127": "H132 1.08, C128 1.35, C126 1.46", "C128": "H133 1.08, C127 1.35, C124 1.50"}, "bader_charges_e": {"H109": 0.03, "C124": 0.02, "C125": -0.05, "C126": -0.04, "C127": -0.04, "C128": -0.05}, "homo_lumo_gap_eV": {"r²SCAN+rVV10": 4.15, "HSE06-D3(BJ)": 5.0}}]}, "structures": {"about": "Positions in Å of the reacting groups and the atoms that hold them, with the vacuum along +z. The slab is periodic in its plane, so two bonded atoms may be printed a cell apart. The minima and saddles are r²SCAN+rVV10's.", "the path's start": "Si81 5.06 12.24 12.74; O105 4.86 11.43 14.14; H109 5.04 11.93 14.96; Cr113 5.67 13.92 16.59; C114 3.63 13.81 15.98; C115 4.26 14.82 15.16; C116 4.73 15.85 16.01; C117 4.43 15.51 17.35; C118 3.74 14.25 17.35; H119 3.11 12.94 15.63; H120 4.38 14.79 14.09; H121 5.30 16.70 15.67; H122 4.67 16.10 18.22; H123 3.34 13.74 18.21; C124 6.67 12.02 16.83; C125 6.63 12.77 18.05; C126 7.37 13.98 17.84; C127 7.86 13.96 16.50; C128 7.44 12.76 15.89; H129 6.26 11.03 16.67; H130 6.17 12.45 18.97; H131 7.56 14.75 18.57; H132 8.43 14.74 16.02; H133 7.63 12.48 14.86", "saddle 1": "Si81 4.95 12.16 12.76; O105 4.64 11.34 14.08; H109 5.73 11.57 15.26; Cr113 6.29 13.05 16.27; C114 4.18 13.60 16.32; C115 4.80 14.48 15.40; C116 5.80 15.21 16.09; C117 5.80 14.79 17.45; C118 4.78 13.80 17.60; H119 3.41 12.88 16.08; H120 4.58 14.56 14.35; H121 6.46 15.94 15.64; H122 6.44 15.17 18.23; H123 4.53 13.27 18.50; C124 6.88 11.12 15.75; C125 6.94 11.32 17.21; C126 7.92 12.31 17.49; C127 8.50 12.73 16.27; C128 7.90 12.03 15.21; H129 6.68 10.15 15.30; H130 6.35 10.79 17.94; H131 8.17 12.70 18.47; H132 9.24 13.51 16.15; H133 8.11 12.15 14.16", "saddle 2": "Si81 4.95 12.19 12.80; O105 4.64 11.43 14.14; H109 5.74 10.78 15.70; Cr113 5.97 12.76 16.22; C114 3.88 13.31 16.55; C115 4.33 14.12 15.48; C116 5.42 14.90 15.93; C117 5.64 14.60 17.30; C118 4.67 13.62 17.70; H119 3.10 12.58 16.50; H120 3.94 14.12 14.47; H121 6.00 15.59 15.33; H122 6.39 15.05 17.93; H123 4.58 13.18 18.68; C124 6.84 10.74 16.04; C125 6.99 11.38 17.40; C126 7.85 12.49 17.29; C127 8.20 12.67 15.93; C128 7.58 11.70 15.16; H129 7.07 9.68 15.91; H130 6.60 10.96 18.32; H131 8.16 13.12 18.11; H132 8.80 13.49 15.54; H133 7.64 11.61 14.09", "the path's end": "Si81 5.03 12.26 12.87; O105 4.77 11.68 14.32; H109 6.26 9.98 14.85; Cr113 5.38 12.60 15.99; C114 3.40 13.65 16.15; C115 4.21 14.42 15.27; C116 5.34 14.86 15.99; C117 5.23 14.38 17.32; C118 4.03 13.63 17.42; H119 2.48 13.14 15.90; H120 4.01 14.60 14.23; H121 6.15 15.45 15.58; H122 5.93 14.56 18.12; H123 3.67 13.11 18.29; C124 6.76 10.34 15.74; C125 5.83 10.69 16.89; C126 6.46 11.73 17.63; C127 7.42 12.35 16.78; C128 7.41 11.70 15.55; H129 7.51 9.59 16.03; H130 5.11 10.01 17.31; H131 6.20 12.05 18.62; H132 7.96 13.26 17.01; H133 8.02 11.97 14.70"}, "notes_on_the_results": {"doubts": ["The program warned of the lowest product in HSE06-D3(BJ) (dispersion reference change).", "The total spin changes between the path's end and the products apart. The crossing between the spin states wasn't calculated, and may lie higher or slow the step.", "This path's product lies 0.7 eV above the lowest that was found in r²SCAN+rVV10, so the rise to it is this path's alone, and the step's may be far lower."]}, "run_times": ["search for the step's paths with the learned potential PET-MAD and D3(BJ) (133 atoms): 5,544 s on 16 vCPUs (AMD EPYC).", "first guesses at the step's saddles with the learned potential PET-MAD and D3(BJ) (133 atoms): 388 s on 16 vCPUs (AMD EPYC).", "searches for saddles and their ends with a learned potential, and not DFT, 3 runs (133 atoms): 49 to 354 s each on one shared H100.", "turning groups about their bonds, with no energies: 3 s on 4 vCPUs (AMD EPYC).", "relaxations with a learned potential, and not DFT, 2 runs (122 to 133 atoms): 44 to 54 s each on one shared H100.", "checks of the proposed structures with the learned potential PET-MAD and D3(BJ), 2 runs (133 atoms): 87 to 1,858 s each on 8 vCPUs (AMD EPYC, Intel Xeon).", "r²SCAN+rVV10 relaxation in our DFT code, with the learned potential PET-MAD choosing the steps, 14 runs (112 to 133 atoms): 32 to 2,106 s each on 16 vCPUs (AMD EPYC, Intel Xeon).", "r²SCAN+rVV10 single point in our DFT code, with a search for lower electronic states, 19 runs (112 to 133 atoms): 43 to 634 s each on 16 vCPUs (AMD EPYC, AMD EPYC 9755, Intel Xeon, Intel Xeon 6975P-C).", "r²SCAN+rVV10 relaxation of a molecule in our DFT code, with the learned potential PET-MAD choosing the steps (21 atoms): 165 s on 16 vCPUs (Intel Xeon).", "r²SCAN+rVV10 single point of a molecule in our DFT code, with a search for lower electronic states (21 atoms): 56 s on 16 vCPUs (AMD EPYC).", "r²SCAN+rVV10 search for saddles and their ends in our DFT code, with the learned potential PET-MAD choosing the steps (133 atoms): 12,518 s on 16 vCPUs (Intel Xeon).", "search for the lowest product with the learned potential PET-MAD and D3(BJ) (133 atoms): 593 s on 16 vCPUs (AMD EPYC).", "r²SCAN+rVV10 relaxation of a molecule in our DFT code, with the learned potential PET-MAD choosing the steps, 2 runs (11 atoms): 18 to 31 s each on 8 vCPUs (AMD EPYC, Intel Xeon).", "r²SCAN+rVV10 single point of a molecule in our DFT code, with a search for lower electronic states, 2 runs (11 atoms): 28 to 42 s each on 8 vCPUs (AMD EPYC, AMD EPYC 9755).", "rev-vdW-DF2 single point in our DFT code, with a search for lower electronic states, 2 runs (112 to 122 atoms): 30 to 53 s each on 16 vCPUs (AMD EPYC).", "RPBE single point in our DFT code, with a search for lower electronic states, 2 runs (112 to 122 atoms): 18 to 67 s each on 16 vCPUs (AMD EPYC).", "HSE06-D3(BJ) single point in our DFT code, with a search for lower electronic states (122 atoms): 21 s on one H100.", "ωB97M-V single point in our DFT code, with a search for lower electronic states (122 atoms): 50 s on one H100.", "rev-vdW-DF2 single point of a molecule in our DFT code, with a search for lower electronic states (21 atoms): 46 s on 16 vCPUs (AMD EPYC).", "RPBE single point of a molecule in our DFT code, with a search for lower electronic states (21 atoms): 16 s on 16 vCPUs (AMD EPYC).", "HSE06-D3(BJ) single point of a molecule in our DFT code, with a search for lower electronic states (21 atoms): 20 s on one H100.", "rev-vdW-DF2 single point of a molecule in our DFT code, with a search for lower electronic states (11 atoms): 44 s on 8 vCPUs (Intel Xeon).", "RPBE single point of a molecule in our DFT code, with a search for lower electronic states (11 atoms): 27 s on 8 vCPUs (Intel Xeon).", "HSE06-D3(BJ) single point of a molecule in our DFT code, with a search for lower electronic states (11 atoms): 51 s on 8 vCPUs (Intel Xeon).", "HSE06-D3(BJ) single point in our DFT code, with a search for lower electronic states (112 atoms): 16 s on one H200.", "rev-vdW-DF2 single points on 5 structures in our DFT code, with a search for lower electronic states (133 atoms): 326 s on 16 vCPUs (AMD EPYC).", "RPBE single points on 5 structures in our DFT code, with a search for lower electronic states (133 atoms): 1,205 s on 16 vCPUs (Intel Xeon).", "HSE06-D3(BJ) single points on 5 structures in our DFT code, with a search for lower electronic states (133 atoms): 117 s on one H100.", "r²SCAN+rVV10 force constants by finite differences in our DFT code, 7 runs (21 to 133 atoms): 131 to 4,299 s each on 16 vCPUs (AMD EPYC, Intel Xeon).", "r²SCAN+rVV10 force constants by finite differences in our DFT code (11 atoms): 491 s on 8 vCPUs (Intel Xeon)."]}